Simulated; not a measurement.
{"formula": "MgFe2SbO6", "space_group": "P1", "property": "magnetocrystalline anisotropy and orbital moments", "method": {"name": "r²SCAN with spin–orbit coupling, by second variation with a local stand-in for r²SCAN's exchange–correlation kernel in the spins' response", "program": "dft", "known_error": "On insulators with first-row d³ or high-spin d⁵ ions in our tests, it missed the measured anisotropy by up to 0.35 meV per magnetic atom."}, "notes": ["The finest k-mesh has 2,744 points, with 70 empty bands and a smearing of 0.1 eV.", "The remaining notes are on the crystal's structure and ground state.", "In our tests on oxides, the gap in r²SCAN with a U missed measured ones by 0.5 eV on average, and was about as often too wide as too narrow.", "r²SCAN+U can choose the wrong magnetic order, or give one to a crystal that really has none.", "With a U, an order of the d orbitals can distort a crystal far more than it really does."], "caution": "Some of these results are doubtful; see the notes after them.", "values": {"anisotropy_constant_MJ_per_m3": null}, "structure": {"cell": {"a": 5.172, "b": 5.215, "c": 5.487, "alpha": 61.87, "beta": 62.41, "gamma": 60.36}, "sites": [["Mg", "1a", 0, 0, 0], ["Fe", "1a", 0.2135, 0.2055, 0.3613], ["Fe", "1a", 0.7096, 0.7097, 0.8688], ["Sb", "1a", 0.5047, 0.5047, 0.4846], ["O", "1a", 0.1153, 0.7743, 0.6918], ["O", "1a", 0.3134, 0.6106, 0.1888], ["O", "1a", 0.4134, 0.1139, 0.6874], ["O", "1a", 0.6157, 0.8828, 0.1936], ["O", "1a", 0.7769, 0.415, 0.696], ["O", "1a", 0.8898, 0.305, 0.1978]], "relaxed_in": "r²SCAN+U (U = 2.5 eV on Fe)", "starting_structure": "a calculated one from the Alexandria database"}, "ground_state": {"method": "r²SCAN+U", "program": "dft", "energy_above_hull_meV_per_atom": 43, "magnetic_order": "ferrimagnetic"}, "notes_on_the_results": {"notes": ["None of the figures below is given as a value, since r²SCAN loses the gap that the crystal has in its ground state.", "Spin–orbit coupling is added to the collinear state by second variation. In r²SCAN the spin moments within atomic spheres are Fe1 −3.50, Fe2 3.70, O5 0.06, O3 0.05, O1 0.05 μB. This calculation leaves out the U, so its moments and gap differ from the ground state's.", "The easiest direction comes out as [1 −0.61 −0.02]. Spins along [0.17 1 0.09] cost 0.149 meV per magnetic atom more, and along [−0.32 −0.41 1], the hardest, 0.301. The barrier between the first two is K = 0.44 MJ/m³, to within about 0.02 from the k-points and their smearing.", "Orbital moments within atomic spheres, in second variation, with the spins along [1 −0.61 −0.02] and then along [0.17 1 0.09], and positive where parallel to the atom's spin: Fe1 0.054 and 0.045; Fe2 0.032 and 0.028 μB.", "In the calculated order, spins are opposed in all of the Fe1–Fe2 pairs at 3.75 Å and in all at 3.77 Å. An element's sites are numbered as they come in the structure. The real crystal's pattern can be another.", "The remaining notes are on the crystal's structure and ground state.", "The crystal's structure is within 0.1 Å of space group R3.", "The crystal's relaxation began in space group R3 with 10 atoms in the primitive cell, and didn't keep that symmetry."]}, "run_times": {"this_property": ["r²SCAN single point with force-theorem magnetic anisotropy, 3 runs (10 atoms, spin-polarised): from 59 s (150 k-points) to 5.6 min (7×7×7 k-mesh, 14×14×14 k-mesh for the non-self-consistent bands) on 16 vCPUs, summing to 8.5 min.", "pymatgen, Ewald sums of magnetic dipoles: 1 s on 4 vCPUs (Intel Xeon).", "Together these used 2.3 vCPU-hours."]}}